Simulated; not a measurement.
{"formula": "FeNi2Pt3", "space_group": "Cmmm", "property": "relaxed structure and formation energy", "method": {"name": "r²SCAN", "program": "our DFT code", "known_error": "On magnetic metals in our tests, it missed measured formation enthalpies by 0.08 eV per atom and volumes by 2% on average. Its competing phases and elements may have used any of our builds. Put on one zero, their energies agreed within 0.13 meV per atom in nine of ten, but about one magnetic run in fifty ended in another state."}, "notes": ["A learned potential took the relaxation's first steps, and DFT finished it. No distortion of lower symmetry was looked for, except any that an order of spins or orbitals brings, so the crystal may be unstable against one.", "The values with spin–orbit coupling rest on a further run, with no atom moved and the spins started along c. All the others leave it out. In our tests on six compounds, our DFT code and VASP differed by 0.01 eV per atom on average in the coupling's effect on the formation energy.", "The hull is built from a list of measured and predicted phases of these elements, in the same method. Most of those were relaxed by a learned potential and then loosely by DFT, which in a few left the potential's cell as it was.", "In our tests the cohesive energies of 22 transition metals missed by 0.4 eV per atom on average, and a compound carries its elements' errors in proportion.", "The states at the Fermi level are averaged over about 0.1 eV.", "A label such as Ni1 counts that element's sites, in the structure's order.", "The formation energy is relative to ferromagnetic bcc Fe, ferromagnetic fcc Ni and fcc Pt.", "Our list of phases has no other structure of this formula, so none was compared.", "r²SCAN puts the magnetic metals Cr, Fe and Co too low in energy beside many of their compounds, so one that has been made can seem unstable, most of all where that element is among its competing phases. In our tests, the formation energies of CoSb, Co₂P, Zr₂Co, HfCo₂, FeGe, FeSi and Cr₃Si lay about 0.1 to 0.2 eV per atom above measured ones, but those of Pt's alloys with Cr or Fe (CrPt₃, FePt, FePt₃ and Fe₃Pt) lay about as far below.", "r²SCAN can give a metal moments that are too large, or that the real one lacks, and can choose the wrong order."], "values": {"formation_energy_eV_per_atom": -0.226, "energy_above_hull_meV_per_atom": 22, "cohesive_energy_eV_per_atom": 5.39, "band_gap_eV": 0.0, "states_at_fermi_level_per_eV_per_atom": 0.74, "unenhanced_sommerfeld_coefficient_mJ_per_K2_per_mol_of_atoms": 1.74, "density_g_per_cm3": 15.67, "volume_Å3_per_atom": 13.39, "magnetic_order": "ferromagnetic", "kind_of_order_is_decided_in_this_method": true, "net_moment_μB_per_formula_unit": 6.27, "formation_energy_with_spin_orbit_eV_per_atom": -0.215, "band_gap_with_spin_orbit_eV": 0.0, "states_at_fermi_level_with_spin_orbit_per_eV_per_atom": 0.78, "dimensions_of_bonding": 3, "is_polar": false, "nearest_neighbours_Å": {"Fe–Pt": 2.61, "Ni–Pt": 2.61}, "neighbours": {"Fe": "8 Pt (2 at 2.61, 4 at 2.62 and 2 at 2.69 Å), 2 Ni at 2.66 Å and 2 Fe at 2.86 Å [cuboctahedron]", "Ni1": "8 Pt (4 at 2.62 and 4 at 2.67 Å) and 4 Fe at 2.66 Å [cuboctahedron]", "Ni2": "8 Pt (4 at 2.61 and 4 at 2.66 Å) and 4 Ni at 2.77 Å [cuboctahedron]", "Ni3": "8 Pt (2 at 2.61 and 6 at 2.66 Å) and 4 Ni (2 at 2.64 and 2 at 2.77 Å) [cuboctahedron]", "Pt1": "2 Fe at 2.61 Å, 6 Ni (2 at 2.61, 2 at 2.66 and 2 at 2.67 Å) and 4 Pt at 2.73 Å [cuboctahedron]", "Pt2": "5 Ni (1 at 2.61, 1 at 2.62 and 3 at 2.66 Å), 3 Fe (2 at 2.62 and 1 at 2.69 Å) and 4 Pt (2 at 2.72 and 2 at 2.73 Å) [cuboctahedron]"}, "lowest_mixture_of_other_formulas": [{"formula": "FeNiPt2", "space_group": "P4/mmm", "share_of_atoms": 0.5, "formation_energy_eV_per_atom": -0.305, "structure_is_from": "the Materials Project"}, {"formula": "FeNi5Pt6", "space_group": "Cmmm", "share_of_atoms": 0.5, "formation_energy_eV_per_atom": -0.191, "structure_is_from": "OQMD"}], "energy_above_that_mixture_meV_per_atom": 22}, "structure": {"cell": {"a": 3.851, "b": 11.576, "c": 7.21}, "sites": [["Fe", "4i", 0, 0.3414, 0], ["Ni", "2a", 0, 0, 0], ["Ni", "2d", 0, 0, 0.5], ["Ni", "4j", 0, 0.3279, 0.5], ["Pt", "4l", 0, 0.5, 0.2564], ["Pt", "8n", 0, 0.1669, 0.246]], "relaxed_in": "r²SCAN", "before_relaxation": {"source": "a calculated one from the Alexandria database", "space_group": "Cmmm", "cell": {"a": 3.87, "b": 11.577, "c": 7.336}, "sites": [["Fe", "4i", 0, 0.3398, 0], ["Ni", "2a", 0, 0, 0], ["Ni", "2d", 0, 0, 0.5], ["Ni", "4j", 0, 0.3292, 0.5], ["Pt", "4l", 0, 0.5, 0.2549], ["Pt", "8n", 0, 0.167, 0.2466]]}}, "run_times": {"relaxation_and_ground_state": ["The learned potential PET-OMat, first guess at the structure, which DFT may not use (12 atoms): 9 s on 4 vCPUs (AMD EPYC).", "Our DFT code, r²SCAN single point, 7 runs (12 atoms): from 11 s (216 k-points, light settings) to 64 s (216 k-points, spin-polarised, light settings) on 4 vCPUs (AMD EPYC), summing to 3.2 min.", "Our DFT code, r²SCAN single point, 16 runs (spin-polarised): from 8 s (12 atoms, 270 k-points, light settings) to 2.8 min (48 atoms, 150 k-points) on 16 vCPUs (AMD EPYC), summing to 12 min.", "Our DFT code, r²SCAN relaxation, 4 runs (spin-polarised, 5 steps): from 22 s (12 atoms, 240 k-points) to 3.3 min (48 atoms, 80 k-points) on 16 vCPUs (AMD EPYC), summing to 5.2 min.", "Our DFT code, r²SCAN single point with band energies (12 atoms, 540 k-points, bands at 244 k-points, spin-polarised): 41 s on 16 vCPUs (AMD EPYC).", "Our DFT code, r²SCAN single point with density of states (12 atoms, 108 k-points, 864-point k-mesh for the density of states, spin-polarised): 21 s on 16 vCPUs (AMD EPYC).", "Our DFT code, r²SCAN+SOC single point with density of states (12 atoms, 108 k-points, 864-point k-mesh for the density of states): 68 s on 16 vCPUs (AMD EPYC).", "Together these used 5.4 vCPU-hours."]}}